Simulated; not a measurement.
{"formula": "La2Pt2Al", "space_group": "C2/c", "property": "Bader charges", "method": {"name": "r²SCAN, with Bader's analysis of the density", "program": "our DFT code", "known_error": "In our tests on over 100 crystals, our DFT code's and VASP's mean charges of an element differed by 0.01 e in the median, and by about 0.3 e at most, in perchlorates, where our DFT code's match a calculation with all the electrons."}, "notes": ["A Bader charge is not an oxidation state: in a salt it's usually smaller, and in an alloy it also counts how the atoms share the space.", "Our own script averages the atoms' charges, and gives any maximum of the density on a bond between two like atoms of a non-metal or metalloid to those atoms.", "Electrons between the atoms, as in an electride, count as an atom's unless the density has a maximum there.", "The values leave out spin–orbit coupling."], "values": {"mean_charges_e": {"La": 1.4, "Pt": -1.86, "Al": 0.91}, "mean_basin_volumes_Å3": {"La": 22.4, "Pt": 27.8, "Al": 14.9}}, "structure": {"cell": {"a": 9.986, "b": 5.83, "c": 8.175, "beta": 104.26}, "sites": [["La", "8f", 0.1498, 0.1386, 0.1504], ["Pt", "8f", 0.129, 0.3703, 0.5024], ["Al", "4e", 0, 0.6336, 0.25]], "relaxed_in": "r²SCAN", "starting_structure": "a calculated one from the Alexandria database"}, "ground_state": {"method": "r²SCAN", "program": "our DFT code", "energy_above_hull_meV_per_atom": 55, "magnetic_order": "none"}, "run_times": {"this_property": ["Our DFT code, r²SCAN single point with Bader charges (10 atoms, 405 k-points): 20 s on 16 vCPUs (AMD EPYC)."]}}